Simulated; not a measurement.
{"formula": "BaCuSeF", "space_group": "P4/nmm", "property": "point defect", "of": {"defect": "Ni on Cu's site"}, "method": {"name": "HSE06 supercell at one k-point, with the atoms held where r²SCAN left them after a search in PBEsol, and corrected for its size", "program": "VASP 6.6.1, with our DFT code for the band gap and the permittivities, and pydefect 0.10.1 for the correction", "known_error": "Twelve levels of V to Ni in five semiconductors, none an oxide or halide, lay 0.2 eV too near the valence band on average and up to 0.75."}, "notes": ["Charges from +3 to −1 were calculated, in a supercell of 64 atoms whose images lie 11.9 Å apart. There, at one mean-value k-point, away from Γ, VASP relaxed 22 defect structures with PBEsol, and then, with r²SCAN, the best at each charge that the defect held. A relaxation stops, often at its first step in the second functional, once it is predicted to gain under 4 meV more in the first or 8 meV in the second, and that gain is counted. One that runs out of steps may have up to 50 meV left. The size correction (after Kumagai and Oba) uses a static permittivity of 12.3 to 13.3 by axis.", "Where Ni has a partly filled d or f shell, its levels are less sure, since its structures and spins are r²SCAN's, and a hybrid too can misplace such a shell.", "Only the nearest neighbours are listed, so longer bonds may be left out.", "The remaining notes are on the crystal's structure and ground state.", "r²SCAN puts Cu's and Ag's filled d levels too high, so such a compound's gap is typically 0.6 to 1.1 eV too narrow, and can close."], "caution": "Some of these results are doubtful; see the notes after them.", "values": {"host_band_gap_eV": 2.55, "stable_charges": [1, 0, -1], "transition_levels": [{"charges": "+1/0", "above_valence_band_eV": 0.41, "below_conduction_band_eV": 2.13}, {"charges": "0/-1", "above_valence_band_eV": 1.98, "below_conduction_band_eV": 0.57}]}, "structure": {"origin_choice": 2, "cell": {"a": 4.221, "c": 9.17}, "sites": [["Ba", "2c", 0.25, 0.25, 0.3288], ["Cu", "2a", 0.75, 0.25, 0], ["Se", "2c", 0.25, 0.25, 0.8483], ["F", "2b", 0.75, 0.25, 0.5]], "relaxed_in": "r²SCAN", "starting_structure": "a calculated one from the Materials Project"}, "ground_state": {"method": "r²SCAN", "program": "our DFT code", "energy_above_hull_meV_per_atom": 0, "magnetic_order": "none"}, "notes_on_the_results": {"notes": ["VASP then ran HSE06 on three of the defect's structures and on the perfect cell, with the atoms held. Those are the states that were stable in r²SCAN or might become so, and the hybrid hasn't tested any other charge. The valence-band top is the perfect cell's highest level, moved by r²SCAN's step from its k-point to the true top, and the gap of 2.5 eV is HSE06's by our DFT code.", "As the Fermi level rises through the gap, the defect's charge goes from +1 to 0, then −1. (+1/0) lies 0.41 eV above the valence-band top and 2.13 eV below the conduction-band bottom. (0/−1) lies 1.98 eV above the valence-band top and 0.57 eV below the conduction-band bottom.", "Counting from the valence-band top, the study from r²SCAN's energies, in the same gap, has (+1/0) at 0.77 eV; (0/−1) at 1.51 eV.", "At a charge of +1, with two unpaired electrons and 78% of the atoms' spin on one Ni, it has 4 Se at 2.44 to 2.50 Å and 4 Cu at 2.85 to 3.17 Å, where Cu had 4 Se at 2.53 Å and 4 Cu at 2.99 Å. At a charge of 0, with one unpaired electron and 91% of the atoms' spin on one Ni, it has 3 Se at 2.36 to 2.44 Å and 2 Cu at 2.62 Å, where Cu had 4 Se at 2.53 Å and 4 Cu at 2.99 Å (of which 2 Cu are now 3.42 Å away and 1 Se is now 3.12 Å away), and lies 0.6 Å off the site. At a charge of −1, it has 3 Se at 2.36 to 2.45 Å and 2 Cu at 2.53 Å, where Cu had 4 Se at 2.53 Å and 4 Cu at 2.99 Å (of which 2 Cu are now 3.50 to 3.54 Å away and 1 Se is now 3.32 Å away), and lies 0.7 Å off the site.", "HSE06 often makes so wide a gap too narrow, by a few tenths of an eV or, in the widest, by over 2 eV, so levels may lie further from one edge or both than is given, and one just inside the true gap may be missed."]}, "run_times": {"this_property": ["Our DFT code, r²SCAN single point (8 atoms, 64 k-points): 8 s on 4 vCPUs (AMD EPYC).", "Our DFT code, HSE06 single point (8 atoms, 64 k-points): 27 s on 16 vCPUs (AMD EPYC).", "Our DFT code, r²SCAN single point with band energies (8 atoms, 128 k-points, bands at 4 k-points): 11 s on 4 vCPUs (AMD EPYC).", "Our DFT code, r²SCAN DFPT Γ-point phonons, permittivity and Born charges with their ground state (8 atoms, 100 k-points, further k-points of its own for the field's response): 45 s on 16 vCPUs (AMD EPYC).", "pydefect, finite-size charge corrections, 24 runs: 2 to 4 s each on 4 vCPUs, summing to 69 s.", "Its runs, timed or not, include those on the perfect crystal, and the semilocal search for the defect's structures."]}}